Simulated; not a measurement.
{"formula": "Tl2BaS2", "space_group": "R-3m", "property": "refractive index and optical absorption", "method": {"name": "r²SCAN+rVV10 by independent particles, moved to HSE06's gap, without excitons, local fields, phonons or spin–orbit coupling", "program": "dft", "known_error": "In our tests on 54 crystals with direct gaps over 1.2 eV, it missed the refractive index measured below the gap by 3% on average, while Abbe numbers were about a quarter too high, and absorption near the edge was often only half the measured."}, "notes": ["Local fields would lower the index and the absorption most for light polarised perpendicular to its layers. In our tests on four layered semiconductors, that index less the one within the layers was 0.2 to 0.6 too high, so a large birefringence may be half the real one, and a small one many times too small or of the wrong sign. If p, d or f levels of Tl form a band edge, spin–orbit coupling mixes them, which can shrink the spread between polarisations.", "The onsets share the error of HSE06's gap. In our tests on 56 compounds of Tl, Pb or Bi, HSE06 without spin–orbit coupling missed the measured gap by 0.5 eV on average, and was usually too wide.", "The remaining notes are on the crystal's structure and ground state.", "The gap in r²SCAN+rVV10 is typically 20 to 30% too narrow, by our tests.", "With spin–orbit coupling a gap in r²SCAN+rVV10 is usually too narrow, so it needn't be nearer the real one than the gap without."], "caution": "Some of these results are doubtful; see the notes after them.", "values": {"refractive_index_at_long_wavelengths": 2.67, "electronic_permittivity": 7.12, "refractive_index_at_589_nm": 2.96, "refractive_index_at_589_nm_by_polarisation": {"across c": 2.93, "along c": 3.02}, "birefringence_at_long_wavelengths": 0.024, "birefringence_at_589_nm": 0.09, "abbe_number": null, "onset_of_direct_absorption_at_1_per_μm_eV": 2.65, "onset_above_band_gap_eV": 0.38, "onset_of_direct_absorption_at_10_per_μm_eV": 3.28, "direct_absorption_at_589_nm_per_μm": 0, "efficiency_of_an_ideal_solar_cell_0.5_μm_thick_by_direct_absorption_percent": 11.0}, "structure": {"cell": {"a": 4.388, "c": 27.789}, "sites": [["Tl", "6c", 0, 0, 0.2102], ["Ba", "3a", 0, 0, 0], ["S", "6c", 0, 0, 0.3999]], "relaxed_in": "r²SCAN+rVV10", "starting_structure": "a calculated one from the Open Quantum Materials Database"}, "ground_state": {"method": "r²SCAN+rVV10", "program": "dft", "energy_above_hull_meV_per_atom": 4, "magnetic_order": "none"}, "notes_on_the_results": {"notes": ["Every transition is moved up by 0.30 eV, which makes the least direct gap 2.27 eV, as in HSE06. That is also its band gap.", "The transition across r²SCAN+rVV10's least direct gap, at Γ, is allowed: its Kane energy 2|p|²/m is 1.20 eV, as a mean over polarisations (0.00 across c and 3.6 along c).", "Direct absorption that is under 1 per μm, but can still matter in a thick piece, begins at the least direct gap of 2.27 eV.", "Some polarisation reaches 1 per μm at 2.35 eV, and at 2.77 eV all of them do, a spread of 0.42 eV. By axis, it is first reached at 2.77 eV across c and 2.35 eV along c.", "Up to 9 eV, the mean ε₂, smoothed by 0.1 eV, has peaks of 22 at 4.5 eV and 3.8 at 7.7 eV.", "The mean index rises by 0.3050 from 656 to 486 nm, for an Abbe number of 6.4, which doesn't count, since the crystal absorbs at or near those wavelengths.", "Sunlight (AM1.5G) offers 9.4 mA/cm² above the band gap of 2.27 eV, of which a film 500 nm thick on a mirror, with no reflection at its front, absorbs 6.1. With only the radiative loss of a perfect absorber with that gap, a film's efficiency would be 11.0%.", "Spin–orbit coupling, which is left out, narrows the least direct gap by 0.22 eV, and may move the onsets by as much. The absorption at 589 nm could then be much stronger."]}, "run_times": {"this_property": ["HSE06 single point with band energies (5 atoms, 64 k-points, bands at 3 k-points): 16 s on 16 vCPUs (Intel Xeon).", "r²SCAN+rVV10 single point with independent-particle optics (5 atoms, 121 k-points, 57 bands, k·p interpolation between the k-points): 18 s on 4 vCPUs (Intel Xeon).", "r²SCAN+rVV10 single point with independent-particle optics (5 atoms, 121 k-points, 1 k-point for the optics, 16 empty bands): 13 s on 4 vCPUs (Intel Xeon).", "Together these used 6.3 vCPU-minutes."]}}